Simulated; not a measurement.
{"series": "Guests making the same hops into vacancies of amorphous Pd₈₀Si₂₀, in which only the guest changes", "guest": "Ru", "host": "amorphous Pd₈₀Si₂₀", "what": "One Ru atom on a site of Pd, hopping into a vacancy of that site's element beside it. A real glass needn't diffuse by vacancies, which can close up, above all when it's warm.", "method": "Plane-wave PAW DFT in our DFT code, in neutral cells at the host's own lattice, with a Gaussian smearing of 0.1 eV and no vibrational terms. r²SCAN relaxed the atoms to about 0.025 eV/Å, and ran climbing-image elastic bands to 0.06, at the one k-point (¼, ¼, ¼) and without the program's default test that a top has only one unstable direction. Its energies are single points with a search for lower electronic states, on a shifted 2×2×2 mesh, with a smooth cutoff centred on 510 eV, and are extrapolated to no smearing. PBEsol and RPBE have the same structures, scaled to the host's volume in that functional, with no relaxation or search of their own, so a very low barrier can come out negative. They start from r²SCAN's state, or for a foreign guest from V to Ni afresh, with a moment on it.", "search": "The learned potential PET-MAD-S 1.6 tried 24 random vacancies, each with up to three of its nearest like atoms. 17 stayed open at both ends of a hop with a barrier, and each took its easiest such hop. r²SCAN ran 12 of them for the host's own atom, and these are among those that it confirmed. So they aren't a fair sample of all its sites, and probably favour that atom over a guest. A guest starts from that atom's band. The potential also relaxed three bowed paths for it, and r²SCAN ran the lowest that went another way, if that was about as low. Other neighbours' hops, and the vacancy's way back round the guest, weren't tried.", "definitions": "The substitution energy is that of exchanging a host atom for the guest, with both elements as reservoirs. It and the binding count from any lower state to which the host relaxed once its atom was put back (host_settled_by_eV). A vacancy's formation energy is against its own element too. The binding is positive where the guest makes the vacancy cheaper to form. The barrier is the path's top over its start. The activation over the host's own atom is the guest's barrier, less that atom's on the same hop and less the binding. An element's reference is its crystal, relaxed in each functional: hexagonal close-packed Ru; face-centred cubic Pd (μB an atom: 0.4 in r²SCAN, 0.2 in PBEsol, 0.4 in RPBE, though the real metal is no magnet). A rate is (kT/h) exp(−barrier/kT), with that prefactor assumed, for a guest that is already at the start. It ignores the hop back, and so is no rate of diffusion. Neighbours lie within 0.45 Å of the sum of the two covalent radii. Charges and volumes are Bader's, and are null where the program warned of unstable basins at or beside the guest, and for Be, whose charges proved erratic. Moments are Hirshfeld's, and in a host that is otherwise no magnet a small one on the cell alone may be an artefact. atoms_near lists those within 3.6 Å of the guest, by their x, y and z from it in Å. band is at the one k-point, and gives each image's distance of the guest from its start in Å, and its energy in eV. Of the other bands, an unfinished one was usually stopped as too high, so its top is no saddle, and one to no well ends under 0.05 eV below its top. band's_warnings are the program's own codes. estimated_change_at_a_relaxed_volume_eV comes from the pressures and the bulk modulus, and isn't included in any value.", "lab_check": "This missed its check. In 16 cases in Pd–Cu–Si and Fe–Ni–B glasses, changes between guests in the main method's mean activation over the host's own atom were set against those in measured activation energies of diffusion (as tabulated by Faupel et al., Rev. Mod. Phys., 2003). They were off by a mean of 0.92 eV, or 105% of their measured size, and 20 of the 45 over 0.3 eV had the right sign. No barrier, binding, substitution energy or vacancy's energy was checked by itself.", "known_errors": "Sites differ, and one guest's barriers in one host scatter by a median 60% of their mean. A missed path leaves a barrier too high. Twice as many bowed paths from another seed moved 48 barriers by a mean of 0.000 eV (0.0% of their mean size). Going from the one k-point to the mesh moved 1309 barriers of voids and vacancies by a mean of 0.05 eV (5% of their mean size), and a 3×3×3 mesh then moved 16 voids' barriers by a mean of 0.02 eV (1% of their mean size). VASP's r²SCAN, on the same structures, differed from 23 barriers by a mean of 0.005 eV (0.5% of their mean size). The test of a top's order left 13 voids' barriers unchanged, 12 of them in metallic glasses. Three more, in trial cells of nitrides, gave no comparison, as the repeat found a lower start. No larger cell was tried.", "the_host": {"cells": "3 periodic cells with no surface, chosen from four or five for a low energy and no strong Bragg peak, though so small a cell can be partly ordered or demixed. Learned potentials quenched them from the melt (NEP89, under 1 GPa, at about 2 and 8 K/ps). The learned PET-MAD-S 1.6 annealed each briefly and kept whichever of 490 or more local disturbances, swaps of unlike atoms among them, lowered it, and r²SCAN relaxed it to about zero stress. Such a glass can still settle further, and a deposited film can be more porous, less pure or crystalline.", "atoms_in_a_cell": {"Pd": 80, "Si": 20}, "in_r²SCAN_without_spin": {"density_g_cm3": 10.2, "one_cell's_rough_bulk_modulus_GPa": 170, "states_at_the_Fermi_level_per_eV_and_atom": 0.42, "mean_Bader_charges_e": {"Pd": -0.27, "Si": 1.08}}}, "over_the_hops": {"on_Pd_sites": {"substitution_energy_eV": {"count": 4, "mean": {"r²SCAN": 1.23, "PBEsol": 1.25, "RPBE": 1.18}, "r²SCAN's_range": [1.08, 1.33], "r²SCAN's_standard_error": 0.06, "methods'_agreement_beyond_0.05_eV": {"on_each_member's_sign": {"agree": 4, "disagree": 0}, "on_each_pair's_order": {"agree": 4, "disagree": 0, "too_close_to_tell": 2}}}, "activation_over_the_host's_own_atom_eV": {"count": 2, "mean": {"r²SCAN": 0.05, "PBEsol": 0.12, "RPBE": 0.07}, "r²SCAN's_range": [0.02, 0.08], "r²SCAN's_standard_error": 0.03, "methods'_agreement_beyond_0.05_eV": {"on_each_member's_sign": {"agree": 1, "disagree": 0, "too_close_to_tell": 1}, "on_each_pair's_order": {"agree": 0, "disagree": 1}}}}}, "hops": [{"hop": 1, "cell": 1, "between_sites_of": "Pd", "no_barrier": "The guest hardly rests at its start, as its path rises by under 0.05 eV, on the band or in the single points.", "no_binding": "The pair falls from its start with hardly any barrier, so that is no resting place.", "substitution_energy_eV": {"r²SCAN": 1.33, "PBEsol": 1.32, "RPBE": 1.31}, "barrier_of_the_host's_own_atom_eV": {"r²SCAN": 0.18, "PBEsol": 0.19, "RPBE": 0.17}, "vacancy's_formation_energy_with_no_guest_eV": {"PBEsol": 1.27, "RPBE": 0.98}, "in_r²SCAN": {"with_no_vacancy": {"distance_from_the_site_Å": 0.1, "neighbours": {"Pd": {"count": 11, "shortest_Å": 2.64, "mean_Å": 2.84}, "Si": {"count": 1, "shortest_Å": 2.27, "mean_Å": 2.27}}, "charge_e": -0.11, "volume_Å³": 16.0, "moment_μB": 1.3, "cell's_moment_μB": 1.7, "moment's_size_in_each_method_μB": {"r²SCAN": 1.3, "PBEsol": 0.0, "RPBE": 0.7}}, "at_the_start": {"neighbours": {"Pd": {"count": 9, "shortest_Å": 2.64, "mean_Å": 2.83}, "Si": {"count": 1, "shortest_Å": 2.28, "mean_Å": 2.28}}, "charge_e": -0.08, "volume_Å³": 17.4, "moment_μB": 1.5, "cell's_moment_μB": 1.8, "moment's_size_in_each_method_μB": {"r²SCAN": 1.5, "PBEsol": 0.0, "RPBE": 0.8}, "atoms_near": "Si 2.16 -0.72 -0.01; Pd 0.30 -1.94 1.77; Pd 0.07 2.11 -1.64; Pd -0.89 -2.43 -0.68; Pd -0.90 -0.40 -2.56; Pd -1.01 0.32 2.61; Pd -1.63 2.22 0.67; Pd 1.97 0.10 -2.26; Pd 2.44 1.83 -0.12; Pd 2.09 0.25 2.26; Pd 0.73 2.68 1.88; Pd -2.47 -1.90 1.49; Si -2.35 2.05 -1.61"}}}, {"hop": 2, "cell": 1, "between_sites_of": "Pd", "doubts": ["Some of these results are doubtful; see the notes after them."], "substitution_energy_eV": {"r²SCAN": 1.31, "PBEsol": 1.26, "RPBE": 1.25}, "activation_over_the_host's_own_atom_eV": {"r²SCAN": 0.02, "PBEsol": 0.15, "RPBE": 0.04}, "barrier_of_the_host's_own_atom_eV": {"r²SCAN": 0.32, "PBEsol": 0.11, "RPBE": 0.32}, "vacancy's_formation_energy_with_no_guest_eV": {"r²SCAN": 1.43, "PBEsol": 1.51, "RPBE": 1.29}, "in_r²SCAN": {"with_no_vacancy": {"distance_from_the_site_Å": 0.1, "neighbours": {"Pd": {"count": 11, "shortest_Å": 2.68, "mean_Å": 2.86}, "Si": {"count": 2, "shortest_Å": 2.43, "mean_Å": 2.52}}, "charge_e": 0.02, "volume_Å³": 15.7, "moment_μB": 0.9, "cell's_moment_μB": 1.0, "moment's_size_in_each_method_μB": {"r²SCAN": 0.9, "PBEsol": 0.0, "RPBE": 0.0}}, "at_the_start": {"neighbours": {"Pd": {"count": 10, "shortest_Å": 2.67, "mean_Å": 2.87}, "Si": {"count": 2, "shortest_Å": 2.44, "mean_Å": 2.5}}, "charge_e": 0.05, "volume_Å³": 16.7, "moment_μB": 1.2, "cell's_moment_μB": 1.5, "moment's_size_in_each_method_μB": {"r²SCAN": 1.2, "PBEsol": 0.0, "RPBE": 0.1}, "atoms_near": "Si -0.56 0.83 -2.23; Si 0.01 -2.56 -0.05; Pd 1.76 -0.32 -1.98; Pd 2.52 0.87 0.58; Pd -0.54 -1.70 2.07; Pd -1.63 2.24 -0.29; Pd 2.10 -1.74 0.67; Pd 1.15 2.25 -1.27; Pd 0.67 0.55 2.74; Pd -0.70 -1.77 -2.21; Pd -2.70 -0.06 -1.46; Pd 0.86 2.87 1.28; Pd -2.49 -2.32 0.14"}, "at_the_top": {"neighbours": {"Pd": {"count": 10, "shortest_Å": 2.72, "mean_Å": 2.9}, "Si": {"count": 2, "shortest_Å": 2.44, "mean_Å": 2.5}}, "charge_e": 0.03, "volume_Å³": 16.6, "moment_μB": 1.1, "cell's_moment_μB": 1.2, "moment's_size_in_each_method_μB": {"r²SCAN": 1.1, "PBEsol": 0.0, "RPBE": 0.0}, "atoms_near": "Si -0.40 0.78 -2.28; Si 0.08 -2.56 -0.08; Pd 1.86 -0.29 -1.96; Pd -0.42 -1.76 2.09; Pd 2.57 0.89 0.53; Pd -1.49 2.33 -0.55; Pd 2.15 -1.69 0.70; Pd 0.77 0.54 2.71; Pd 1.24 2.30 -1.33; Pd -0.56 -1.82 -2.28; Pd -2.56 -0.10 -1.55; Si -2.88 1.13 0.89; Pd 0.97 2.88 1.26; Pd -2.42 -2.25 0.12"}, "moving_most_across_the_top": "Si, 3.2 Å from the guest", "at_the_end": {"neighbours": {"Pd": {"count": 7, "shortest_Å": 2.64, "mean_Å": 2.9}, "Si": {"count": 2, "shortest_Å": 2.29, "mean_Å": 2.31}}, "charge_e": -0.35, "volume_Å³": 19.1, "moment_μB": 0.9, "cell's_moment_μB": 0.9, "moment's_size_in_each_method_μB": {"r²SCAN": 0.9, "PBEsol": 0.0, "RPBE": 0.0}}, "jump_Å": 2.21, "neighbours_left_behind": 7, "other_atoms_that_moved_over_1_Å": [], "band": [[0.0, 0.0], [0.1, 0.19], [0.1, -0.19], [0.1, -0.17], [0.2, -0.22], [0.5, -0.25], [0.6, -0.44], [1.0, -0.08], [1.6, 0.09], [2.2, -0.1]], "band's_warnings": ["neb_end_point"], "moved_with_spin": false, "rise_in_the_cell's_pressure_from_start_to_top_GPa": -0.44, "estimated_change_at_a_relaxed_volume_eV": {"barrier": -0.03}}, "notes_on_the_results": {"doubts": ["The guest's searched moment is over 1 μB from its moment under the settings in which the atoms were moved.", "The motion across the top is chiefly that of other atoms, so the barrier of the hopping atom's own step may differ.", "Between its ends the band dips 0.3 eV below both, so the barrier isn't that of leaving the lowest state on the way."]}}, {"hop": 3, "cell": 2, "between_sites_of": "Pd", "no_barrier": "Beside this guest, a host atom (Si) moved into the vacancy, so the guest doesn't make this hop.", "no_binding": "The vacancy didn't stay open beside this guest.", "substitution_energy_eV": {"r²SCAN": 1.2, "PBEsol": 1.23, "RPBE": 1.13}, "barrier_of_the_host's_own_atom_eV": {"r²SCAN": 0.32, "PBEsol": 0.37, "RPBE": 0.31}, "vacancy's_formation_energy_with_no_guest_eV": {"r²SCAN": 1.72, "PBEsol": 1.92, "RPBE": 1.55}, "in_r²SCAN": {"with_no_vacancy": {"distance_from_the_site_Å": 0.1, "neighbours": {"Pd": {"count": 10, "shortest_Å": 2.64, "mean_Å": 2.83}, "Si": {"count": 3, "shortest_Å": 2.35, "mean_Å": 2.52}}, "charge_e": -0.2, "volume_Å³": 15.4, "moment_μB": 0.0}, "at_the_start": {"neighbours": {"Pd": {"count": 9, "shortest_Å": 2.64, "mean_Å": 2.88}, "Si": {"count": 3, "shortest_Å": 2.3, "mean_Å": 2.4}}, "charge_e": -0.4, "volume_Å³": 16.2, "moment_μB": 0.0, "atoms_near": "Si 1.63 -1.44 0.75; Si -0.98 -2.07 -0.83; Si -1.21 1.11 1.83; Pd 0.33 0.98 -2.43; Pd -2.13 -0.07 -1.65; Pd -2.29 -1.02 1.11; Pd 0.07 -0.85 2.66; Pd 2.20 -0.88 -1.53; Pd 0.58 2.75 1.04; Pd -1.78 2.44 -0.28; Pd 2.32 0.66 1.89; Pd 2.49 1.71 -0.78; Si 0.37 3.01 -1.32; Pd -0.26 -1.53 -3.17"}}}, {"hop": 4, "cell": 3, "between_sites_of": "Pd", "substitution_energy_eV": {"r²SCAN": 1.08, "PBEsol": 1.17, "RPBE": 1.03}, "activation_over_the_host's_own_atom_eV": {"r²SCAN": 0.08, "PBEsol": 0.1, "RPBE": 0.1}, "barrier_of_the_host's_own_atom_eV": {"r²SCAN": 0.45, "PBEsol": 0.36, "RPBE": 0.44}, "vacancy's_formation_energy_with_no_guest_eV": {"r²SCAN": 1.2, "PBEsol": 1.44, "RPBE": 1.07}, "in_r²SCAN": {"with_no_vacancy": {"distance_from_the_site_Å": 0.0, "neighbours": {"Pd": {"count": 9, "shortest_Å": 2.76, "mean_Å": 2.85}, "Si": {"count": 3, "shortest_Å": 2.34, "mean_Å": 2.36}}, "charge_e": -0.5, "volume_Å³": 16.3, "moment_μB": 0.0}, "at_the_start": {"neighbours": {"Pd": {"count": 8, "shortest_Å": 2.73, "mean_Å": 2.9}, "Si": {"count": 3, "shortest_Å": 2.35, "mean_Å": 2.37}}, "charge_e": -0.45, "volume_Å³": 17.9, "moment_μB": 0.0, "atoms_near": "Si -1.85 -0.02 1.44; Si -0.28 1.27 -1.97; Si 1.92 -0.96 1.07; Pd -2.00 -0.99 -1.56; Pd 0.14 -1.00 2.60; Pd 2.48 0.76 -1.13; Pd -2.25 1.85 -0.43; Pd 0.40 2.89 -0.39; Pd 0.65 -0.79 -2.76; Pd 2.10 1.50 1.52; Pd -0.71 2.18 2.02; Pd 2.52 -2.09 -1.02; Pd -2.07 -2.47 1.54"}, "at_the_top": {"neighbours": {"Pd": {"count": 6, "shortest_Å": 2.7, "mean_Å": 2.9}, "Si": {"count": 3, "shortest_Å": 2.34, "mean_Å": 2.38}}, "charge_e": -0.44, "volume_Å³": 18.4, "moment_μB": 0.0, "atoms_near": "Si -0.08 1.93 -1.33; Si 2.00 -0.10 1.25; Si -1.74 0.96 1.39; Pd -2.20 0.00 -1.56; Pd 0.11 0.17 2.72; Pd 0.65 0.17 -2.79; Pd 2.38 1.62 -0.94; Pd -2.00 -1.47 1.74; Pd 2.67 -1.15 -0.95; Pd 0.84 -2.39 2.13; Si -0.97 -1.73 -2.77; Pd -2.11 -2.57 -0.82; Pd -2.15 2.79 -0.25"}, "moving_most_across_the_top": "the guest", "at_the_end": {"neighbours": {"Pd": {"count": 9, "shortest_Å": 2.68, "mean_Å": 2.9}, "Si": {"count": 3, "shortest_Å": 2.35, "mean_Å": 2.46}}, "charge_e": -0.23, "volume_Å³": 16.4, "moment_μB": 0.4, "cell's_moment_μB": 0.5, "moment's_size_in_each_method_μB": {"r²SCAN": 0.4, "PBEsol": 0.0, "RPBE": 0.0}}, "jump_Å": 2.66, "neighbours_left_behind": 8, "other_atoms_that_moved_over_1_Å": ["Pd 2.4"], "band": [[0.0, 0.0], [1.0, 0.39], [1.6, 0.13], [1.7, -0.01], [2.3, 0.07], [2.7, -0.07], [2.7, -0.37]], "moved_with_spin": false, "rise_in_the_cell's_pressure_from_start_to_top_GPa": -0.47, "estimated_change_at_a_relaxed_volume_eV": {"barrier": -0.02}}, "notes_on_the_results": {"doubts": ["At the end, a host atom lies over 1 Å from its place in the hop of the host's own atom."]}}], "run_times": ["r²SCAN relaxations and elastic bands in our DFT code, for a hop into a vacancy, 8 runs (99 atoms): 26 to 60 s each on one H200.", "searches for lower electronic states, and single points in r²SCAN, PBEsol and RPBE, in our DFT code, 4 runs (99 atoms): 2,471 to 2,570 s each on 16 vCPUs (AMD EPYC, Intel Xeon).", "a search for paths on the learned potential PET-MAD-S 1.6, 4 runs (99 atoms): 340 to 561 s each on 4 vCPUs (Intel Xeon).", "searches for lower electronic states, and single points in r²SCAN, PBEsol and RPBE, in our DFT code, 10 runs (99 to 100 atoms): 31 to 119 s each on one H200.", "r²SCAN relaxations in our DFT code, of a guest on the host's site, 4 runs (100 atoms): 102 to 163 s each on 8 vCPUs (AMD EPYC, Intel Xeon).", "r²SCAN relaxation of an element's crystal in our DFT code, 2 runs (1 to 2 atoms): 9 to 12 s each on 8 vCPUs (AMD EPYC).", "PBEsol relaxation of an element's crystal in our DFT code, 2 runs (1 to 2 atoms): 9 s each on 8 vCPUs (AMD EPYC).", "RPBE relaxation of an element's crystal in our DFT code, 2 runs (1 to 2 atoms): 8 s each on 8 vCPUs (AMD EPYC).", "searches for lower electronic states, and single points in r²SCAN, PBEsol and RPBE, in our DFT code (100 atoms): 33 s on one H100."]}